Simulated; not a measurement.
{"formula": "YCoC", "space_group": "P4_2/mmc", "property": "magnetic ground state among collinear orders", "method": {"name": "r²SCAN", "program": "dft", "known_error": "On metals of V to Ni other than oxides and halides in our tests, it told rightly whether a magnet has a net moment or is an antiferromagnet in 82 of 96, made strong magnets' net moments 14% too large on average, and gave moments to 13 of 22 that have no magnetic order."}, "notes": ["The moments are spins alone, and a site's is that within a sphere whose radius is about 0.4 of its atom's shortest bond.", "r²SCAN can give a metal moments that are too large, or that the real one lacks, and can choose the wrong order."], "caution": "Some of these results are doubtful; see the notes after them.", "structure": {"cell": {"a": 3.632, "c": 6.946}, "sites": [["Y", "2e", 0, 0, 0.25], ["Co", "2b", 0.5, 0.5, 0], ["C", "2c", 0, 0.5, 0]], "relaxed_in": "r²SCAN", "starting_structure": "a calculated one from the Materials Project"}, "values": {"magnetic_order": "antiferromagnetic", "kind_of_order_is_decided_in_this_method": true, "net_moment_μB_per_formula_unit": 0.0, "site_moments_μB": {"Co": [1.34, -1.34]}, "list_of_orders": [{"order": "the ground state's order (spins opposed in half of the Co–Co pairs at 3.46 Å, all of the bridged Co–Co pairs at 3.63 Å, none of the other Co–Co pairs at 3.63 Å and all of the Co–Co pairs at 6.91 Å)", "energy_meV_per_magnetic_atom": -68}, {"order": "spins opposed in half of the Co–Co pairs at 3.46 Å, all of the bridged Co–Co pairs at 3.63 Å, none of the other Co–Co pairs at 3.63 Å and none of the Co–Co pairs at 6.91 Å", "energy_meV_per_magnetic_atom": -65}, {"order": "spins opposed in all of the Co–Co pairs at 3.46 Å, all of the bridged Co–Co pairs at 3.63 Å, all of the other Co–Co pairs at 3.63 Å and none of the Co–Co pairs at 6.91 Å", "energy_meV_per_magnetic_atom": -54}, {"order": "parallel spins", "energy_meV_per_magnetic_atom": 0}]}, "ground_state": {"method": "r²SCAN", "program": "dft", "energy_above_hull_meV_per_atom": 0}, "notes_on_the_results": {"notes": ["By their coarse meshes of k-points, the list's energies can be several meV off.", "Spins are opposed in half of the Co–Co pairs at 3.47 Å and in half at 3.63 Å.", "This is the lowest state found from 12 collinear starts. The list's distances and energies, per Co, are from rougher runs with fewer k-points, on the structure relaxed from parallel spins. With the two compared states relaxed and with the full k-points, this state lies 70 meV per Co below parallel spins. The list leaves out further states, from −46 up."]}}